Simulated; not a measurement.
{"formula": "SrNiSn2", "space_group": "Pnma", "property": "electric field gradients and quadrupole couplings", "method": {"name": "r²SCAN", "program": "our DFT code", "known_error": "In our tests on 74 crystals, 83 quadrupole couplings of various elements lay typically 10% from the measured ones, and within 25% four times in five, though small ones can be far off."}, "notes": ["The gradients are for atoms at rest. Vzz is the tensor's principal value of largest size. A coupling is the size of eQVzz/h, for the isotope's tabulated quadrupole moment Q (Stone, IAEA, INDC(NDS)-0833, 2021). A site's number counts its element's sites in the structure's order.", "Spin–orbit coupling is left out, which can move the gradients at and beside Sn. In our tests it moved some heavy elements' by next to nothing, and Bi's in Bi₂Se₃ by over half.", "The gradient at Ni is less sure than the known error says. In our repeats of gradients over 0.3 × 10²¹ V/m² that passed our other checks, our DFT code's and VASP's sizes differed by over a quarter at 17 of 48 sites of Ni and 12 of 44 of Ir, against 4% of all others."], "caution": "Some of these results are doubtful; see the notes after them.", "values": {"sites": {"Sr": {"Vzz_1e21_V_per_m2": 1.06, "asymmetry": 0.89, "isotope": "87Sr", "quadrupole_coupling_size_MHz": 7.84, "highest_NQR_line_MHz": 1.22}, "Ni": {"Vzz_1e21_V_per_m2": 1.17, "asymmetry": 0.66, "Vzz_axis": "at 39° to its shortest bond (to Sn)", "isotope": "61Ni", "quadrupole_coupling_size_MHz": 4.57, "highest_NQR_line_MHz": 2.45}, "Sn1": {"Vzz_1e21_V_per_m2": 12.3, "asymmetry": 0.82}, "Sn2": {"Vzz_1e21_V_per_m2": 16.1, "asymmetry": 0.46}}}, "structure": {"cell": {"a": 7.753, "b": 4.479, "c": 11.462}, "sites": [["Sr", "4c", 0.167, 0.25, 0.1287], ["Ni", "4c", 0.4958, 0.25, 0.8596], ["Sn", "4c", 0.1298, 0.25, 0.4354], ["Sn", "4c", 0.1615, 0.25, 0.8279]], "relaxed_in": "r²SCAN", "starting_structure": "a calculated one from the Alexandria database"}, "ground_state": {"method": "r²SCAN", "program": "our DFT code", "energy_above_hull_meV_per_atom": 33, "magnetic_order": "none"}, "notes_on_the_results": {"notes": ["By Löwdin's projections, Ni's d orbitals hold 8.95 electrons, and dxy + dx²−y² − (dxz + dyz)/2 − dz² is +0.01, with z along the axis of Vzz. These counts move charge from anions to cations, so they compare only between sites with like neighbours, and to about 0.03 electron. A positive imbalance makes Vzz more positive, but uneven p orbitals, which aren't counted, often outweigh it.", "At Sr, Sn1 and Sn2, a coarser mesh of k-points may change the gradient by up to a quarter, or by 0.04 × 10²¹ V/m² where it is small.", "Where the asymmetry is near 1, Vzz's sign and axis say little.", "The remaining notes are on the crystal's structure and ground state.", "The crystal lies 33 meV per atom above another structure of this formula, one from the Materials Project in space group Cmcm."]}, "run_times": {"this_property": ["Our DFT code, r²SCAN single point with electric field gradients, 2 runs (16 atoms): 25 s (240 k-points) and 41 s (490 k-points) on 16 vCPUs (Intel Xeon).", "Our DFT code, r²SCAN single point (16 atoms, 240 k-points): 36 s on 16 vCPUs (Intel Xeon).", "Together these used 27 vCPU-minutes."]}}